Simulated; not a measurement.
{"formula": "Ba5Ta4O15", "space_group": "P-3m1", "property": "point defect", "of": {"defect": "C on O's site", "site": ["O", "3e", 0.5, 0, 0]}, "method": {"name": "HSE06 supercell at one k-point, with the atoms held where r²SCAN left them after a search in PBEsol, and corrected for its size", "program": "VASP 6.6.1, with our DFT code for the band gap and the permittivities, and pydefect 0.10.1 for the correction", "known_error": "Only two deep acceptors' levels were checked, which were 0.06 and 0.13 eV deeper than measured."}, "notes": ["In such a compound of Ta, HSE06's gap may be too wide as well as too narrow, and the levels' depths err with it.", "The remaining notes are on the crystal's structure and ground state.", "In a wide-gap oxide of Ti, V, Nb, Ta, Mo or W, the gap in r²SCAN is typically 0 to 15% below the measured edge of absorption, by our tests.", "With spin–orbit coupling a gap in r²SCAN is usually too narrow, so it needn't be nearer the real one than the gap without."], "caution": "Some of these results are doubtful; see the notes after them.", "values": {"host_band_gap_eV": 4.53, "stable_charges": [4, 2, 0, -2], "further_charges_may_be_stable": true, "transition_levels": [{"charges": "+4/+2", "above_valence_band_eV": 2.11, "below_conduction_band_eV": 2.42}, {"charges": "+2/0", "above_valence_band_eV": 2.27, "below_conduction_band_eV": 2.26}, {"charges": "0/-2", "above_valence_band_eV": 2.62, "below_conduction_band_eV": 1.9}]}, "structure": {"cell": {"a": 5.8, "c": 11.85}, "sites": [["Ba", "1a", 0, 0, 0], ["Ba", "2d", "1/3", "2/3", 0.2114], ["Ba", "2d", "1/3", "2/3", 0.5681], ["Ta", "2c", 0, 0, 0.3137], ["Ta", "2d", "1/3", "2/3", 0.8962], ["O", "3e", 0.5, 0, 0], ["O", "6i", 0.1633, 0.8367, 0.3859], ["O", "6i", 0.1689, 0.8311, 0.8093]], "relaxed_in": "r²SCAN", "starting_structure": "a measured one from the Crystallography Open Database"}, "ground_state": {"method": "r²SCAN", "program": "our DFT code", "energy_above_hull_meV_per_atom": 0, "magnetic_order": "none"}, "notes_on_the_results": {"notes": ["Charges from +4 to −2 were calculated, in a supercell of 72 atoms whose images lie 10.0 Å apart. There, at one mean-value k-point, away from Γ, VASP relaxed 23 defect structures with PBEsol, and then, with r²SCAN, the best at each charge that the defect held. A relaxation stops, often at its first step in the second functional, once it is predicted to gain under 4 meV more in the first or 8 meV in the second, and that gain is counted. One that runs out of steps may have up to 50 meV left. The size correction (after Kumagai and Oba) uses a static permittivity of 19 to 49 by axis. Of three sites it is on the one that is lowest at a charge of −2, by 0.20 and 2.35 eV in PBEsol. Its other charges were started only there, and on another site its levels may differ.", "VASP then ran HSE06 on eight of the defect's structures and on the perfect cell, with the atoms held. Those are the states that were stable in r²SCAN or might become so, and the hybrid hasn't tested any other charge. The valence-band top is the perfect cell's highest level, moved by r²SCAN's step from its k-point to the true top, and the gap of 4.5 eV is HSE06's by our DFT code. These values leave out spin–orbit coupling, which narrows the ground state's gap by 0.11 eV.", "As the Fermi level rises through the gap, the defect's charge goes from +4 to +2, then 0, then −2. (+4/+2) lies 2.11 eV above the valence-band top and 2.42 eV below the conduction-band bottom. It takes more than one electron at once (negative U), and there the charge +3 lies 0.54 eV higher. (+2/0) lies 2.27 eV above the valence-band top and 2.26 eV below the conduction-band bottom. It takes more than one electron at once, but there the charge +1 lies 0.03 eV higher, so near that a negative U isn't shown. (0/−2) lies 2.62 eV above the valence-band top and 1.90 eV below the conduction-band bottom. It takes more than one electron at once, but there the charge −1 lies 0.01 eV higher, so near that a negative U isn't shown.", "Counting from the valence-band top, the study from r²SCAN's energies, in the same gap, has (+4/+2) at 2.01 eV; (+2/0) at 2.06 eV; (0/−1) at 2.62 eV; (−1/−2) at 2.63 eV.", "At a charge of −2, it has 2 Ta at 1.98 Å and 2 Ba at 2.89 Å, where O had 2 Ta at 2.08 Å and 2 Ba at 2.90 Å. At a charge of 0, with two unpaired electrons and 61% of the atoms' spin on one C, it has 2 Ta at 2.17 Å and 4 Ba at 2.92 to 3.03 Å, where O had 2 Ta at 2.08 Å and 4 Ba at 2.90 to 3.01 Å. At a charge of +2, it has 1 O at 1.30 Å, 2 Ta at 2.22 to 2.27 Å and 2 Ba at 3.01 to 3.05 Å, where O had 2 Ta at 2.08 Å and 2 Ba at 2.90 Å, and one O atom has moved 1.4 Å towards the defect's site. At a charge of +4, it has 2 O at 1.30 Å, 1 Ta at 2.14 Å and 1 Ba at 2.78 Å, where O had 2 Ta at 2.08 Å and 2 Ba at 2.90 Å (of which 1 Ba is now 3.75 Å away and 1 Ta is now 2.99 Å away), and lies 1.1 Å off the site, and one O atom has moved 1.4 Å towards the defect's site.", "At a charge of +4, HSE06 leaves a force of 0.9 eV/Å, net of any in the perfect cell, on an atom, so that state might gain up to some tenths of an eV by relaxing.", "No charge more positive than +4 was calculated, though it may reach one, so a level may be missing. Each charge's spin was chosen in PBEsol, at a k-point that splits degenerate levels, so a higher one may be the true one. Only the nearest neighbours are listed, so longer bonds may be left out."]}, "run_times": {"this_property": ["Our DFT code, HSE06 single point with band energies (24 atoms, 36 k-points, bands at 1 k-point): 71 s on 16 vCPUs (AMD EPYC).", "Our DFT code, r²SCAN single point with band energies (24 atoms, 75 k-points, bands at 4 k-points): 15 s on 4 vCPUs (AMD EPYC).", "Our DFT code, r²SCAN DFPT Γ-point phonons, permittivity and Born charges with their ground state (24 atoms, 36 k-points, further k-points of its own for the field's response): 56 s on 16 vCPUs (AMD EPYC).", "pydefect, finite-size charge corrections, 37 runs: 1 to 5 s each on 4 vCPUs, summing to 1.8 min.", "Its runs, timed or not, include those on the perfect crystal, and the semilocal search for the defect's structures."]}}